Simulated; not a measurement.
{"formula": "HfZrAl2", "space_group": "P4/mmm", "property": "relaxed structure and formation energy", "method": {"name": "r²SCAN", "program": "dft", "known_error": "On alloys and other crystals with few anions or none in our tests, it missed measured formation enthalpies by 0.05 eV per atom and volumes by 1.5% on average. Its competing phases and elements may have used any of our builds. Put on one zero, their energies agreed within 0.13 meV per atom in nine of ten, but about one magnetic run in fifty ended in another state."}, "notes": ["A learned potential took the relaxation's first steps, and DFT finished it. No distortion of lower symmetry was looked for, except any that an order of spins or orbitals brings, so the crystal may be unstable against one.", "The values with spin–orbit coupling rest on a further run, with no atom moved. All the others leave it out.", "The hull is built from a list of measured and predicted phases of these elements, in the same method. Most of those were relaxed by a learned potential and then loosely by DFT, which in a few left the potential's cell as it was.", "In our tests the cohesive energies of 22 transition metals missed by 0.4 eV per atom on average, and a compound carries its elements' errors in proportion.", "The states at the Fermi level are averaged over about 0.1 eV.", "The formation energy is relative to hcp Hf, ω-Zr (lower in r²SCAN than its usual form) and fcc Al."], "values": {"formation_energy_eV_per_atom": -0.434, "energy_above_hull_meV_per_atom": 83, "cohesive_energy_eV_per_atom": 5.24, "band_gap_eV": 0.0, "states_at_fermi_level_per_eV_per_atom": 0.66, "unenhanced_sommerfeld_coefficient_mJ_per_K2_per_mol_of_atoms": 1.56, "density_g_per_cm3": 7.11, "volume_Å3_per_atom": 18.91, "magnetic_order": "none", "formation_energy_with_spin_orbit_eV_per_atom": -0.433, "band_gap_with_spin_orbit_eV": 0.0, "states_at_fermi_level_with_spin_orbit_per_eV_per_atom": 0.67, "dimensions_of_bonding": 3, "is_polar": false, "nearest_neighbours_Å": {"Hf–Al": 2.96, "Zr–Al": 3.0}, "neighbours": {"Hf": "8 Al at 2.96 Å and 4 Hf at 3.01 Å [cuboctahedron]", "Zr": "8 Al at 3.00 Å and 4 Zr at 3.01 Å [cuboctahedron]", "Al": "4 Hf at 2.96 Å, 4 Zr at 3.00 Å and 4 Al at 3.01 Å [cuboctahedron]"}, "lowest_mixture_of_other_formulas": [{"formula": "Hf2Zr2Al3", "space_group": "P6/mmm", "share_of_atoms": 0.525, "formation_energy_eV_per_atom": -0.49, "structure_is_from": "OQMD"}, {"formula": "ZrAl2", "space_group": "P6_3/mmc", "share_of_atoms": 0.3, "formation_energy_eV_per_atom": -0.607, "structure_is_from": "the Materials Project"}, {"formula": "Hf4Al3", "space_group": "P6/mmm", "share_of_atoms": 0.175, "formation_energy_eV_per_atom": -0.446, "structure_is_from": "the Materials Project"}], "energy_above_that_mixture_meV_per_atom": 83}, "structure": {"cell": {"a": 3.011, "c": 8.343}, "sites": [["Hf", "1a", 0, 0, 0], ["Zr", "1b", 0, 0, 0.5], ["Al", "2h", 0.5, 0.5, 0.2469]], "relaxed_in": "r²SCAN", "before_relaxation": {"source": "a calculated one from the Alexandria database", "space_group": "P4/mmm", "cell": {"a": 3.031, "c": 8.291}, "sites": [["Hf", "1a", 0, 0, 0], ["Zr", "1b", 0, 0, 0.5], ["Al", "2h", 0.5, 0.5, 0.2474]]}}, "notes_on_the_results": {"notes": ["Another structure of this formula, one from Alexandria in space group Amm2, lies 50 meV per atom below the crystal. That structure has a formation energy of −0.484 eV per atom and 19.2 Å³ per atom, and is listed with 4 atoms in its primitive cell. On its own mesh of k-points, that structure's gap is zero in r²SCAN.", "No lower state came from starting with parallel or opposed spins. The first, coarse run had moments, which died in the relaxation."]}, "run_times": {"relaxation_and_ground_state": ["The learned potential PET-MAD, first guess at the structure, which DFT may not use (4 atoms): 15 s on 4 vCPUs (AMD EPYC).", "r²SCAN single point, 11 runs: from 5 s (4 atoms, 384 k-points, light settings) to 21 s (8 atoms, 256 k-points, spin-polarised, light settings) on 4 vCPUs (Intel Xeon), summing to 2.1 min.", "r²SCAN relaxation, 2 runs (4 atoms, 486 k-points, spin-polarised, 5 steps): 15 to 16 s each on 4 vCPUs (Intel Xeon).", "r²SCAN relaxation (4 atoms, 2,890 k-points, 5 steps): 13 s on 16 vCPUs (Intel Xeon).", "r²SCAN single point with band energies (4 atoms, 588 k-points, bands at 278 k-points): 12 s on 4 vCPUs (Intel Xeon).", "r²SCAN single point with density of states (4 atoms, 2,000 k-points): 28 s on 4 vCPUs (Intel Xeon).", "r²SCAN+SOC single point with density of states (4 atoms, 2,000 k-points): 25 s on 16 vCPUs (Intel Xeon).", "Together these used 24 vCPU-minutes."]}}